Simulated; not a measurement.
{"formula": "Ti2NbBi", "space_group": "P4/mmm", "property": "surface energy and work function", "of": {"face": "(1 1 0)", "termination": "Ti2NbBi, with Ti2NbBi at 2.49 Å beneath it as cut"}, "method": {"name": "r²SCAN on a slab", "program": "dft", "known_error": "In our r²SCAN tests, work functions were 0.2 eV too low on average and up to 0.7 (37 faces of 16 crystals), and five elements' mean surface energies within 21% of measurement; compounds' are untested."}, "notes": ["The surface stress is rough: in our test on one face of a metal, it went from 0.8 to 1.9 N/m with the mesh and the thickness.", "The cut breaks 13.2 Ti–Bi (2.98 Å), 13.2 Ti–Nb (2.87 Å) and 6.6 Nb–Nb (3.52 Å) bonds per nm², for the two new faces together.", "The slab is bare and stoichiometric. A learned potential (PET-OMat) chose its cut and starting positions, from which r²SCAN relaxed it. A reconstruction may have been missed, and no other thickness was tried.", "The values leave out spin–orbit coupling."], "structure": {"cell": {"a": 3.524, "c": 6.101}, "sites": [["Ti", "2g", 0, 0, 0.2335], ["Nb", "1c", 0.5, 0.5, 0], ["Bi", "1d", 0.5, 0.5, 0.5]], "relaxed_in": "r²SCAN", "starting_structure": "a calculated one from the Open Quantum Materials Database", "slab": {"atoms": 24, "thickness_A": 14.9, "surface_cell": {"a": 4.98, "b": 6.1, "gamma": 90.0}}}, "values": {"surface_energy_J_per_m2": 1.24, "work_function_eV": 4.17, "tensile_surface_stress_averaged_over_directions_N_per_m": 2.5, "outer_atoms_move_out_from_slab_middle_A": {"Ti": -0.18, "Nb": -0.18, "Bi": 0.46}}, "ground_state": {"method": "r²SCAN", "program": "dft", "energy_above_hull_meV_per_atom": 19, "magnetic_order": "none"}, "run_times": {"this_property": ["The learned potential PET-OMat, first guess at the structure, which DFT may not use (4 atoms): 10 s on 4 vCPUs (AMD EPYC).", "The learned potential PET-OMat, screening and relaxations of candidate slabs, 3 runs (at most 112 atoms): from 20 s (1 face) to 95 s (14 faces) on 16 vCPUs (AMD EPYC), summing to 2.4 min.", "r²SCAN relaxation in a fixed cell (12 atoms, 121 k-points, cell with vacuum, 4 steps): 37 s on 4 vCPUs (Intel Xeon 6975P-C).", "r²SCAN relaxation in a fixed cell (24 atoms, 64 k-points, cell with vacuum, 5 steps): 25 s on 16 vCPUs (Intel Xeon).", "r²SCAN single point, 5 runs: from 7 s (4 atoms, 2,816 k-points) to 90 s (24 atoms, 121 k-points, cell with vacuum) on 4 vCPUs, summing to 3.2 min.", "r²SCAN relaxation in a fixed cell, 4 runs (cell with vacuum): from 24 s (16 atoms, 66 k-points, 6 steps) to 55 s (32 atoms, 36 k-points, 6 steps) on 16 vCPUs, summing to 2.5 min.", "r²SCAN single point, 5 runs: from 8 s (8 atoms, 1,368 k-points) to 2.0 min (32 atoms, 72 k-points, cell with vacuum) on 16 vCPUs, summing to 3.9 min.", "r²SCAN single point, 2 runs: 29 s (4 atoms, 2,736 k-points) and 54 s (8 atoms, 1,520 k-points) on 4 vCPUs (Intel Xeon).", "Together these used 2.8 vCPU-hours.", "These runs were for 6 cuts of its faces together."]}}